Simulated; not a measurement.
{"formula": "NaGeWO5", "space_group": "C2/c", "property": "electric field gradients and quadrupole couplings", "method": {"name": "r²SCAN+U (U = 3 eV on W)", "program": "dft", "known_error": "In our tests on 74 crystals, none a known magnet or with a U, 83 quadrupole couplings lay typically 10% from the measured ones, but small ones can be far off, and in four salts with nearly degenerate d orbitals Fe's Mössbauer splittings were mostly 1.6 to 3 times too large."}, "notes": ["The gradients are for atoms at rest. Vzz is the tensor's principal value of largest size. A coupling is the size of eQVzz/h, for the isotope's tabulated quadrupole moment Q (Stone, IAEA, INDC(NDS)-0833, 2021). A site's number counts its element's sites in the structure's order.", "Spin–orbit coupling is left out, which can move the gradients at and beside W. In our tests it moved some heavy elements' by next to nothing, and Bi's in Bi₂Se₃ by over half.", "We haven't compared a gradient at W with measurement, so the known error doesn't cover it.", "The gradients are those of the magnetic state, whose order, uneven filling of the orbitals or slight distortion can give a site a gradient or an asymmetry that the structure's symmetry forbids. Where it makes a site's atoms differ, the largest is given. An NQR line leaves out the hyperfine field of that order, which would split it.", "The remaining notes are on the crystal's structure and ground state.", "The gap in r²SCAN+U may be too narrow, but a U on Mo or W can also open a gap in a crystal that is really a metal.", "The magnetic orders were compared without spin–orbit coupling, which is strong on W, and can change which is lowest.", "r²SCAN+U can choose the wrong magnetic order, or give one to a crystal that really has none.", "A U can give moments to a compound with one d electron that really has none, as it does the metal SrVO₃, and VO₂, whose ions really pair."], "caution": "The crystal's structure or ground state is in some doubt; see the notes after the results.", "structure": {"cell": {"a": 6.788, "b": 8.934, "c": 7.372, "beta": 114.51}, "sites": [["Na", "4e", 0, 0.3265, 0.25], ["Ge", "4e", 0, 0.6861, 0.25], ["W", "4a", 0, 0, 0], ["O", "4e", 0, 0.0603, 0.25], ["O", "8f", 0.1009, 0.2058, 0.6089], ["O", "8f", 0.196, 0.4379, 0.9065]], "relaxed_in": "r²SCAN+U (U = 3 eV on W)", "starting_structure": "a calculated one from the Alexandria database"}, "values": {"sites": {"Na": {"Vzz_1e21_V_per_m2": 1.26, "asymmetry": 0.03, "Vzz_axis": "at 90° to its shortest bond (to O)", "isotope": "23Na", "quadrupole_coupling_size_MHz": 3.16, "highest_NQR_line_MHz": 1.58}, "Ge": {"Vzz_1e21_V_per_m2": 2.16, "asymmetry": 0.33, "isotope": "73Ge", "quadrupole_coupling_size_MHz": 10.2, "highest_NQR_line_MHz": 1.69}, "W": {"Vzz_1e21_V_per_m2": -27.3, "asymmetry": 0.63}, "O1": {"Vzz_1e21_V_per_m2": 3.29, "asymmetry": 0.32, "isotope": "17O", "quadrupole_coupling_size_MHz": 2.04, "highest_NQR_line_MHz": 0.6}, "O2": {"Vzz_1e21_V_per_m2": 8.94, "asymmetry": 0.1, "isotope": "17O", "quadrupole_coupling_size_MHz": 5.53, "highest_NQR_line_MHz": 1.66}, "O3": {"Vzz_1e21_V_per_m2": 9.37, "asymmetry": 0.1, "isotope": "17O", "quadrupole_coupling_size_MHz": 5.8, "highest_NQR_line_MHz": 1.74}}}, "ground_state": {"method": "r²SCAN+U", "program": "dft", "energy_above_hull_meV_per_atom": 14, "magnetic_order": "antiferromagnetic"}, "notes_on_the_results": {"notes": ["The remaining notes are on the crystal's structure and ground state.", "The electrons with a U may settle in several states, and this is the lowest that a search found in this cell."]}, "run_times": {"this_property": ["r²SCAN+U single point with electric field gradients (32 atoms, 120 k-points, spin-polarised): 2.9 min on 16 vCPUs (Intel Xeon)."]}}